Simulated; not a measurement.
{"material": "A free film of monoclinic (P2₁/c) ZrO2 with (111) faces, 6 layers of cations thick, at its crystal's own lattice, bare, doped with 1 × (1 Ge for Zr) in the cell", "series": ["A free film of ZrO2, 6 layers of cations thick, with 4 in each, at its crystal's own lattice, doped with 1 × (1 Ge for Zr) in the cell. What changes is the phase and its face.", "A free film of a compound in the phase monoclinic (P2₁/c) with (111) faces, 6 layers of cations thick, at its crystal's own lattice, bare, doped with 1 × (1 Ge for the host's cation) in the cell. What changes is the compound.", "A free film of monoclinic (P2₁/c) ZrO2 with (111) faces, 6 layers of cations thick, at its crystal's own lattice, bare, doped with 1 × (a dopant's neutral group) in the cell. What changes is the dopant."], "method": "Plane-wave PAW DFT in VASP 6.6.1, with static nuclei and a 600 eV cutoff, on a neutral periodic film of Zr23GeO48 with 14 Å of vacuum and a dipole correction. It was cut from the crystal's r²SCAN+rVV10 structure (indexed on a cell of 5.130, 5.234 and 5.291 Å at 90.0°, 99.1° and 90.0°), with a face of 7.328 × 7.442 Å at 115.0°. Energies are on a 1×2 k-mesh that is shifted off Γ. Levels are on a 2×2 one with Γ, which can miss a band's edge, and so are HSE06's energies, as differences from r²SCAN+rVV10's. One-shot HSE06 is HSE06's energy and levels on r²SCAN+rVV10's orbitals, without self-consistency. There is no vibrational energy, substrate or electrode. The cell has 24 cation sites, 4 in each layer, so the dopants aren't dilute. At each depth the learned potential PET-MAD, with an electrostatic term of ours, searched their sites and surroundings, from the undoped film's r²SCAN+rVV10 structure. The dopants stay in the named layers of cations, or for an anion beside them, and anything that only balances their charge may lie about a layer further. The middle is only 2 layers under a face's, so it isn't the bulk. It is both central layers, which dopants may share, so the sign of the vacuum's step there can depend on which the search took. r²SCAN+rVV10 relaxed the lowest few, with every atom free and steps from PET-MAD, and the other functionals' values are single points on the lowest that keeps the phase, or failing that the lowest. For the solution energy the undoped film takes up 1 cation of rutile GeO2 and gives off 1 cation of monoclinic ZrO2. By our own mark, a doped film keeps its phase if the bonds of the half of its cations that lie furthest from the dopants are, as vectors, within 0.16 Å of the undoped film's on average.", "known_errors": ["r²SCAN+rVV10's segregation energies, against 4 estimated from annealed surfaces (Y in ZrO2 and Al2O3, Ca in MgO and Mg in Al2O3): 143% off on average (our mark is 50%), and 3 are too large in size; 4 of 4 have the right sign. This missed our marks. Their trends across dopants, and the solution energies, are unchecked.", "The crystals' ionisation energies in HSE06, one-shot or self-consistent, against 9 from photoemission on oxides and GaN: 7% off on average (our mark is 10%), and 3 are too large in size; the changes between them are 71% off (mark 50%), and 24 of 27 go the right way. This missed our marks.", "A search with twice the effort, from another seed, found a lower form, by over 0.05 eV a cell, in 3 of 35 of the dopants' depths that keep their phase. The largest gain was 1.05 eV a cell, or 70% of their mean solution energy.", "In PBEsol, Quantum ESPRESSO's energies for each area differ from VASP's by 1.1% on average, in 82 of our bare films.", "On average over the 319 of our bare ZrO2 films that had both, one-shot HSE06 differs from self-consistent HSE06 by 0.2% in the energy for each area, +0.05 eV (+0.6%) in the ionisation energy and +0.12 eV (+2.4%) in the gap.", "A dopant's own empty level may be further off. One-shot gaps are wider than self-consistent ones by 10% in TiO2, 32% in CeO2, and within 5% of them in our other compounds that had both.", "A doped film often has several nearly tied forms, and which is lowest can change the vacuum's step by 1 eV, or as much as its whole size."], "doubts": ["Some of these results are doubtful; see the notes after them."], "thickness_at_the_crystal's_density_nm": 1.7, "segregation_energy_eV_per_Ge": {"about": "The film's energy with the dopants there, over that with them in its middle.", "in the top layer": {"r²SCAN+rVV10": -0.728, "r²SCAN": -0.747, "PBEsol": -0.774, "LDA": -0.802, "one-shot HSE06": -0.932, "methods_agree_on_the_sign": "yes"}, "in the second layer": {"r²SCAN+rVV10": -0.377, "r²SCAN": -0.379, "PBEsol": -0.374, "LDA": -0.388, "one-shot HSE06": -0.404, "methods_agree_on_the_sign": "yes"}}, "about_the_edges": "Against the vacuum beside each face. The film's own edges are its last filled and first empty levels, wherever in the film they lie.", "the_undoped_film's_own_edges_eV": {"r²SCAN+rVV10": {"top": {"ionisation_energy": 7.12, "electron_affinity": 2.96}, "bottom": {"ionisation_energy": 7.12, "electron_affinity": 2.96}, "gap": 4.16}, "one-shot HSE06": {"top": {"ionisation_energy": 7.86, "electron_affinity": 2.52}, "bottom": {"ionisation_energy": 7.87, "electron_affinity": 2.52}, "gap": 5.35}}, "about_the_sites": "Coordinations are Hoppe's effective ones, with their weighted bond lengths, and charges are Bader's.", "with_the_dopants": {"in the top layer": {"search": "PET-MAD relaxed 201 starts, of which 0 left the phase, and r²SCAN+rVV10 relaxed 4. Of PET-MAD's starts, 3 came from the forms that like dopants or hosts take. The others ended +0.29, +0.48 and +0.50 eV from this one.", "r²SCAN+rVV10_change_in_the_bonds_far_from_them_A": 0.02, "that_change_in_each_layer_from_the_top_A": [0.56, 0.13, 0.05, 0.03, 0.01, 0.01], "solution_energy_eV_per_Ge": {"r²SCAN+rVV10": 0.392, "r²SCAN": 0.339, "PBEsol": 0.26, "LDA": 0.34, "one-shot HSE06": 0.197, "methods_agree_on_the_sign": "yes"}, "change_from_the_undoped_film_in_the_top's_vacuum_over_the_bottom's_eV": {"r²SCAN+rVV10": 0.4, "r²SCAN": 0.4, "PBEsol": 0.38, "LDA": 0.38}, "the_film's_own_edges_eV": {"r²SCAN+rVV10": {"top": {"ionisation_energy": 7.35, "electron_affinity": 3.31}, "bottom": {"ionisation_energy": 6.95, "electron_affinity": 2.91}, "gap": 4.04}, "one-shot HSE06": {"top": {"ionisation_energy": 8.12, "electron_affinity": 2.87}, "bottom": {"ionisation_energy": 7.72, "electron_affinity": 2.47}, "gap": 5.25}}, "r²SCAN+rVV10_sites": [{"what": "Ge", "depth_under_the_top_layer_A": 0.04, "coordination": 3.8, "bond_A": 1.777, "bader_charge_e": 2.38}]}, "in the second layer": {"search": "PET-MAD relaxed 176 starts, of which 0 left the phase, and r²SCAN+rVV10 relaxed 2. Of PET-MAD's starts, 2 came from the forms that like dopants or hosts take. The others ended +0.31 eV from this one.", "r²SCAN+rVV10_change_in_the_bonds_far_from_them_A": 0.02, "that_change_in_each_layer_from_the_top_A": [0.17, 0.23, 0.1, 0.04, 0.02, 0.01], "solution_energy_eV_per_Ge": {"r²SCAN+rVV10": 0.743, "r²SCAN": 0.707, "PBEsol": 0.66, "LDA": 0.754, "one-shot HSE06": 0.725, "methods_agree_on_the_sign": "yes"}, "change_from_the_undoped_film_in_the_top's_vacuum_over_the_bottom's_eV": {"r²SCAN+rVV10": 0.13, "r²SCAN": 0.13, "PBEsol": 0.12, "LDA": 0.12}, "the_film's_own_edges_eV": {"r²SCAN+rVV10": {"top": {"ionisation_energy": 7.1, "electron_affinity": 3.04}, "bottom": {"ionisation_energy": 6.97, "electron_affinity": 2.91}, "gap": 4.05}, "one-shot HSE06": {"top": {"ionisation_energy": 7.84, "electron_affinity": 2.6}, "bottom": {"ionisation_energy": 7.71, "electron_affinity": 2.47}, "gap": 5.24}}, "r²SCAN+rVV10_sites": [{"what": "Ge", "depth_under_the_top_layer_A": 3.13, "coordination": 5.5, "bond_A": 1.911, "bader_charge_e": 2.51}]}, "in the middle": {"search": "PET-MAD relaxed 177 starts, of which 0 left the phase, and r²SCAN+rVV10 relaxed 3. Of PET-MAD's starts, 3 came from the forms that like dopants or hosts take. The others ended +0.04 and +0.20 eV from this one.", "r²SCAN+rVV10_change_in_the_bonds_far_from_them_A": 0.04, "that_change_in_each_layer_from_the_top_A": [0.03, 0.05, 0.14, 0.24, 0.11, 0.05], "solution_energy_eV_per_Ge": {"r²SCAN+rVV10": 1.12, "r²SCAN": 1.086, "PBEsol": 1.035, "LDA": 1.142, "one-shot HSE06": 1.129, "methods_agree_on_the_sign": "yes"}, "change_from_the_undoped_film_in_the_top's_vacuum_over_the_bottom's_eV": {"r²SCAN+rVV10": 0.21, "r²SCAN": 0.21, "PBEsol": 0.19, "LDA": 0.19}, "the_film's_own_edges_eV": {"r²SCAN+rVV10": {"top": {"ionisation_energy": 7.1, "electron_affinity": 3.18}, "bottom": {"ionisation_energy": 6.9, "electron_affinity": 2.97}, "gap": 3.92}, "one-shot HSE06": {"top": {"ionisation_energy": 7.85, "electron_affinity": 2.74}, "bottom": {"ionisation_energy": 7.65, "electron_affinity": 2.54}, "gap": 5.11}}, "r²SCAN+rVV10_sites": [{"what": "Ge", "depth_under_the_top_layer_A": 8.76, "coordination": 5.7, "bond_A": 1.931, "bader_charge_e": 2.49}]}}, "r²SCAN+rVV10_structure_with_the_dopants_in_the_top_layer": {"cell_A": [[7.328, 0.0, 0.0], [-3.15, 6.743, 0.0], [0.0, 0.0, 30.2]], "fractional_positions": {"O": "0.6275 0.6725 0.7674; 0.9920 0.5563 0.7662; 0.1904 0.2815 0.7647; 0.5460 0.1454 0.7625; 0.8130 0.9896 0.7196; 0.2170 0.8793 0.7188; 0.3373 0.5823 0.7091; 0.7359 0.5151 0.7011; 0.3619 0.2556 0.6820; 0.9890 0.3449 0.6805; 0.5282 0.9562 0.6690; 0.9489 0.8401 0.6603; 0.1704 0.6645 0.6275; 0.5790 0.5377 0.6220; 0.1264 0.1756 0.6155; 0.7654 0.2600 0.6098; 0.7095 0.9092 0.5900; 0.3480 0.0066 0.5833; 0.8939 0.6437 0.5728; 0.3027 0.5034 0.5677; 0.5360 0.3321 0.5345; 0.9414 0.1878 0.5289; 0.4896 0.8312 0.5206; 0.1345 0.9293 0.5127; 0.0659 0.5681 0.4956; 0.7124 0.6681 0.4878; 0.2610 0.3132 0.4803; 0.6659 0.1647 0.4746; 0.9008 0.9944 0.4402; 0.3046 0.8462 0.4349; 0.8509 0.4878 0.4253; 0.4983 0.5906 0.4180; 0.4288 0.2316 0.4016; 0.0776 0.3302 0.3935; 0.6234 0.9717 0.3866; 0.0283 0.8232 0.3805; 0.2590 0.6572 0.3454; 0.6664 0.5137 0.3393; 0.2151 0.1485 0.3318; 0.8532 0.2443 0.3253; 0.8095 0.8912 0.3074; 0.4435 0.9905 0.3028; 0.9802 0.6126 0.2872; 0.3818 0.4838 0.2859; 0.6063 0.3100 0.2497; 0.0340 0.1871 0.2436; 0.5865 0.8084 0.2413; 0.2291 0.9086 0.2326", "Zr": "0.4840 0.3701 0.7441; 0.5134 0.8856 0.7363; 0.9105 0.7659 0.7332; 0.2641 0.9848 0.6532; 0.8246 0.0512 0.6504; 0.2951 0.4586 0.6420; 0.8498 0.5267 0.6387; 0.6226 0.6504 0.5559; 0.1845 0.7176 0.5542; 0.6544 0.1189 0.5495; 0.2152 0.1889 0.5465; 0.9862 0.3083 0.4622; 0.5480 0.3776 0.4599; 0.0158 0.7783 0.4543; 0.5792 0.8500 0.4521; 0.3498 0.9701 0.3694; 0.9097 0.0360 0.3658; 0.3743 0.4410 0.3600; 0.9415 0.5102 0.3562; 0.6989 0.6151 0.2745; 0.2909 0.7249 0.2721; 0.7577 0.1021 0.2658; 0.2929 0.1614 0.2639", "Ge": "0.0938 0.4251 0.7361"}}, "notes_on_the_results": {"doubts": ["With the host's own atoms put back, the film with the dopants in the top layer relaxes in PET-MAD to 0.48 eV over the undoped film, so its values probably include a lasting rearrangement of the host."]}, "run_times": ["a crystal's r²SCAN+rVV10 relaxation in VASP, with steps from PET-MAD (12 atoms): 274 s on 16 vCPUs (AMD EPYC).", "a search of the faces with the learned potential PET-MAD, 2 runs (72 atoms): 223 to 258 s each on 16 vCPUs (AMD EPYC, Intel Xeon).", "a film's r²SCAN+rVV10 relaxation in VASP, with steps from PET-MAD, 10 runs (72 atoms): 1,046 to 2,746 s each on 16 vCPUs (AMD EPYC, Intel Xeon).", "a search of the dopants' sites with the learned potential PET-MAD, 6 runs (72 atoms): 152 to 277 s each on 32 vCPUs (AMD EPYC, Intel Xeon).", "a search of the dopants' sites with the learned potential PET-MAD, 3 runs (72 atoms): 76 to 110 s each on 8 vCPUs (AMD EPYC).", "a film's single points in VASP, in r²SCAN+rVV10, r²SCAN, PBEsol and the LDA, with Bader's charges by critic2, 4 runs (72 atoms): 1,786 to 2,628 s each on 16 vCPUs (AMD EPYC, Intel Xeon).", "a film's one-shot HSE06 single point in VASP, after one in r²SCAN+rVV10, 4 runs (72 atoms): 1,594 to 2,149 s each on 32 vCPUs (AMD EPYC, Intel Xeon).", "a crystal's single points in VASP, in r²SCAN+rVV10, r²SCAN, PBEsol and the LDA, with Bader's charges by critic2, 2 runs (6 to 12 atoms): 253 to 274 s each on 8 vCPUs (AMD EPYC).", "a crystal's one-shot HSE06 single point in VASP, after one in r²SCAN+rVV10, 3 runs (6 to 12 atoms): 165 to 269 s each on 8 vCPUs (AMD EPYC, Intel Xeon).", "a crystal's r²SCAN+rVV10 relaxation in VASP, with steps from PET-MAD (6 atoms): 334 s on 8 vCPUs (AMD EPYC).", "a crystal's single points in VASP, in r²SCAN+rVV10, r²SCAN, PBEsol and the LDA, with Bader's charges by critic2 (12 atoms): 179 s on 16 vCPUs (AMD EPYC)."]}